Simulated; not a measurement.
{"property": "how strain changes a hop's barrier", "host": "polar orthorhombic HfO2", "formula": "HfO2", "defect": "an interstitial B", "symbol": "B_i", "method": "Plane-wave PAW DFT, in a supercell of 144 sites with one k-point away from Γ, Gaussian smearing of 0.01 eV and no symmetry, at 0 K and without vibrations, dispersion or spin–orbit coupling. The starts are the lowest form and the highest saddle of the lowest path for long-range travel that a search with elastic bands had found in r²SCAN, without strain and with an older build. r²SCAN relaxed the atoms to 0.005 eV/Å without strain, and to 0.01 at each strain of the series. The saddle, to twice those forces, came from a minimum-mode search that tested its curvature and order once but not its ends, and was mostly followed by relaxations across that mode and our own Newton steps along it. HSE06 and PBEsol each moved the atoms again, without strain. Each method has its own lattice and elastic constants, and its cutoff's middle is 570 eV in r²SCAN, 510 eV in HSE06 and 510 eV in PBEsol. Each relaxed cell was searched for lower electronic states. A strained one starts from the unstrained structure and magnetic order, so another form may come lower under strain. Dipoles come from the stress less the perfect supercell's, averaged over the defect's own symmetry. Charged formation energies have Kumagai and Oba's correction, with r²SCAN's static permittivity and its slope in the strain. Their dipoles take the band edge's own slope, in place of the program's estimated offset. A barrier is a plain difference of energies.", "known_error": "This kind missed its check against measurements. The main methods missed five measured migration volumes, all small, by 93% of their mean size on average. Only one was in a host with a gap, germanium, where r²SCAN has the right sign but over twice the size. No saddle's anisotropy was checked. A migration volume can depend on the supercell's size, mostly in oxides and Ge. In r²SCAN a larger supercell changed 13 of 77 migration volumes by over 10% and 0.5 Å³, with a median of 19% among those. Ten of them were among the 32 in oxides, and two among the five in Ge.", "definitions": "Strain and stress are positive in tension. The conventional cell's a lies along x and its b in the plane of x and y, and tensors are listed as xx, yy, zz, yz, xz and xy. The elastic dipole is minus the formation energy's slope in the strain, with the atoms' chemical potentials fixed. The relaxation volume is that energy's slope in the pressure, where 1 Å³ is 6.24 meV/GPa. It's the crystal's change of volume at a fixed number of sites. An atom's listed neighbours are only its nearest, and may leave out bonds that are over about a tenth longer. A charged defect's values depend on where its electrons go, and have the Fermi level tied to the valence band's top unless they name the conduction band. Where a strain splits either edge, dipoles and slopes take its mean. The barrier is the saddle's energy over the lowest form's, which needn't lie beside it, and leaves out the defect's formation. The migration dipole is the saddle's less the mean over the lowest form's orientations, and a positive migration volume means that pressure raises the barrier. Under biaxial strain the crystal is a film on the named plane with a free face, and under uniaxial stress a bar along the named direction with free sides, both by linear elasticity.", "notes": ["Another saddle on the path lay within 0.15 eV of this one, and could become the highest under strain.", "This charge needn't be the stable one at a given Fermi level.", "Without strain, one such path runs only along one line, or any equivalent one, and the search found none as low that spreads further."], "host_crystal": {"space_group": "Pca2_1", "a_b_c_Å": {"r²SCAN": [5.246, 5.03, 5.059], "HSE06": [5.245, 5.034, 5.061], "PBEsol": [5.228, 5.018, 5.042]}, "volume_per_atom_Å3": {"r²SCAN": 11.12, "HSE06": 11.14, "PBEsol": 11.02}, "bulk_modulus_GPa": {"r²SCAN": 223, "HSE06": 222, "PBEsol": 222}, "elastic_constants_in_r²SCAN_GPa": {"C11": 391, "C12": 149, "C13": 112, "C22": 419, "C23": 134, "C33": 411, "C44": 98, "C55": 94, "C66": 138}, "band_gap_eV": {"r²SCAN": 4.94, "HSE06": 6.09, "PBEsol": 4.34}, "gap_under_pressure_meV_per_GPa": {"r²SCAN": 11.1, "HSE06": 8.8, "PBEsol": 11.4}}, "lowest_form": {"charge": -1, "net_spin_μB": 0, "structure_in_r²SCAN": {"point_group_within_0.1_Å": "1", "in_words": "One B lies between the sites, with 2 O at 1.48 to 1.57 Å. The host's other largest moves are O by 0.49 Å, O by 0.40 Å and O by 0.35 Å.", "nearest_atoms_Å": ["B 0.00 0.00 0.00", "O 0.84 0.84 -0.88", "O -0.91 -0.84 -0.97", "O 1.52 -1.90 1.40", "O -0.55 1.65 2.25"]}, "Bader_charges_and_volumes_in_r²SCAN": "B +0.25 e and 7.5 Å³; the perfect host's Hf +2.74 e and 9.8 Å³; the perfect host's O -1.37 e and 11.8 Å³", "elastic_dipole_eV": {"r²SCAN": [5.3, 11.3, 12.4, 2.7, -2.6, -9.3], "HSE06": [4.8, 11.2, 12.4, 2.6, -2.7, -9.2], "PBEsol": [5.0, 10.8, 11.8, 2.7, -2.5, -8.8]}, "relaxation_volume_Å3": {"r²SCAN": 6.8, "HSE06": 6.7, "PBEsol": 6.7}, "relaxation_volume_with_the_Fermi_level_at_the_conduction_band_Å3": {"r²SCAN": 5.1, "HSE06": 5.3, "PBEsol": 4.9}}, "saddle": {"charge": -1, "net_spin_μB": 0, "structure_in_r²SCAN": {"point_group_within_0.1_Å": "1", "in_words": "One B has 1 O at 1.37 Å and 2 Hf at 2.18 Å, and lies 0.75 Å from a site of O, which in the perfect crystal has 3 neighbours at a mean 2.10 Å. One O has 1 B at 1.37 Å and 2 Hf at 2.08 to 2.14 Å, and lies 0.77 Å from a site of O, which in the perfect crystal has 3 neighbours at a mean 2.10 Å. The host's other largest moves are O by 0.51 Å and Hf by 0.35 Å.", "nearest_atoms_Å": ["O 0.18 0.16 0.64", "B -0.18 -0.16 -0.64", "Hf -0.65 -1.74 0.78", "Hf 2.05 1.20 0.64", "Hf -0.30 1.30 -2.26", "O -1.35 -0.29 -3.04"]}, "Bader_charges_and_volumes_in_r²SCAN": "B +0.13 e and 9.9 Å³; O -1.52 e and 11.1 Å³", "elastic_dipole_eV": {"r²SCAN": [9.5, 14.5, 22.6, -8.2, -1.8, 3.1], "HSE06": [9.3, 15.2, 22.2, -8.7, -1.4, 3.3], "PBEsol": [8.7, 13.6, 20.5, -8.9, -1.3, 3.7]}, "relaxation_volume_Å3": {"r²SCAN": 11.2, "HSE06": 11.2, "PBEsol": 10.5}, "relaxation_volume_with_the_Fermi_level_at_the_conduction_band_Å3": {"r²SCAN": 9.4, "HSE06": 9.8, "PBEsol": 8.6}}, "hop": {"largest_moves_between_its_ends": "B by (1.8, 0.0, 0.0) Å", "barrier_eV": {"r²SCAN": 1.21, "HSE06": 1.35, "PBEsol": 1.51}, "migration_dipole_eV": {"r²SCAN": [4.3, 3.3, 10.2, -8.2, -1.8, 3.1], "HSE06": [4.5, 4.0, 9.9, -8.7, -1.4, 3.3], "PBEsol": [3.7, 2.7, 8.7, -8.9, -1.3, 3.7]}, "migration_volume_Å3": {"r²SCAN": 4.4, "HSE06": 4.5, "PBEsol": 3.8}, "slopes_of_the_barrier": {"meV_per_%_of_biaxial_strain": {"(0 0 1)": {"r²SCAN": -14, "HSE06": -27, "PBEsol": -8}}, "meV_per_%_of_strain_under_uniaxial_stress": {"[1 0 0]": {"r²SCAN": -15, "HSE06": -17, "PBEsol": -11}}}, "classical_rates_with_an_assumed_prefactor_of_1e13_per_s": {"at_400_°C": {"log10_of_hops_per_s": {"r²SCAN": 3.9, "HSE06": 2.9, "PBEsol": 1.7}, "factor_at_1_GPa_of_pressure": {"r²SCAN": 0.63, "HSE06": 0.62, "PBEsol": 0.67}, "range_of_the_methods_in_decades": 2.2}}}, "agreement_of_the_methods": "Each of the defect's volumes and slopes has 3 methods. Of the 7 that aren't close to zero, they agree on every sign, and their range is a median 12% of the largest size.", "series_in_r²SCAN": {"hydrostatic_pressure": {"volume_change_%": [-1.5, 0.0, 1.5], "pressure_GPa": [3.49, 0.0, -3.19], "lowest_form": {"mean_distance_from_B_to_its_2_nearest_O_Å": [1.529, 1.529, 1.529]}, "saddle": {"mean_distance_from_B_to_its_1_nearest_O_Å": [1.369, 1.369, 1.369]}, "barrier_eV": [1.299, 1.211, 1.119]}, "biaxial_strain_on_(0 0 1)": {"strain_%": [-2.0, -1.0, 0.0, 1.0, 2.0], "stress_GPa": [-10.48, -5.03, 0.0, 4.53, 8.4], "volume_change_per_unit_strain": 1.4, "lowest_form": {"mean_distance_from_B_to_its_2_nearest_O_Å": [1.528, 1.529, 1.529, 1.528, 1.526]}, "saddle": {"mean_distance_from_B_to_its_1_nearest_O_Å": [1.364, 1.368, 1.369, 1.369, 1.368]}, "barrier_eV": [1.235, 1.225, 1.211, 1.196, 1.179]}, "uniaxial_stress_along_[1 0 0]": {"strain_%": [-1.0, 0.0, 1.0], "stress_GPa": [-3.38, 0.0, 3.15], "volume_change_per_unit_strain": 0.52, "lowest_form": {"mean_distance_from_B_to_its_2_nearest_O_Å": [1.528, 1.529, 1.53]}, "saddle": {"mean_distance_from_B_to_its_1_nearest_O_Å": [1.37, 1.369, 1.368]}, "barrier_eV": [1.224, 1.211, 1.195]}}, "run_times": ["r²SCAN relaxation and search for lower states of the perfect supercell, in the DFT code (144 atoms): 171 s on 16 vCPUs (AMD EPYC).", "r²SCAN relaxation and search for lower states, in the DFT code (145 atoms): 213 s on 16 vCPUs (Intel Xeon).", "r²SCAN relaxations and searches for lower states under strain of the perfect supercell, in the DFT code, 3 runs (144 atoms): 252 to 462 s each on 16 vCPUs (AMD EPYC).", "r²SCAN relaxations and searches for lower states under strain, in the DFT code (145 atoms): 1,471 s on 16 vCPUs (AMD EPYC).", "r²SCAN saddle search and search for lower states, in the DFT code (145 atoms): 1,030 s on 16 vCPUs (AMD EPYC).", "r²SCAN saddle searches and searches for lower states under strain, in the DFT code (145 atoms): 9,628 s on 16 vCPUs (Intel Xeon).", "HSE06 relaxation and search for lower states of the perfect supercell, in the DFT code (144 atoms): 43 s on one H200.", "HSE06 relaxation and search for lower states, in the DFT code (145 atoms): 40 s on one H200.", "HSE06 saddle search and search for lower states, in the DFT code (145 atoms): 56 s on one H200.", "PBEsol relaxation and search for lower states of the perfect supercell, in the DFT code (144 atoms): 105 s on 8 vCPUs (AMD EPYC).", "PBEsol relaxation and search for lower states, in the DFT code (145 atoms): 409 s on 8 vCPUs (Intel Xeon).", "PBEsol saddle search and search for lower states, in the DFT code (145 atoms): 336 s on 8 vCPUs (AMD EPYC)."]}